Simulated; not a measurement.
{"series": "Ni(iPr-amd)2* → Ni(CH3CH(CH3)NC(CH3)NC(CH3)CH3)(iPr-amd)* + H* (iPr-amd is N,N'-diisopropylacetamidinate, C8H17N2), on the clean faces of conductors", "what_changes": "the face", "about": "These values are gathered from the members' own records, and the series may have further members that aren't given here. A pair of members is compared in the methods that have both. The methods disagree on it if two put it in opposite orders, each by more than any stated margin, and it's otherwise too close to tell if one is within that margin. Signs are counted likewise. A percentage is null where the mean size is within the margin. Agreement between methods doesn't show that they're right.", "quantities": [{"quantity": "the reaction's energy, in eV", "methods_and_checks": ["Plane-wave PAW DFT. rev-vdW-DF2 made the structures and vibrations, from starts that learned potentials proposed, and r²SCAN+rVV10, optB88-vdW and RPBE are single points on those structures. optB88-vdW is close kin to rev-vdW-DF2, so their agreement shows little, and RPBE has no dispersion, so it binds large fragments too weakly. A star marks what is adsorbed. Each fragment is alone in its cell on a clean face, where a film that grows is crowded and rough. Energies are electronic, with no zero-point energy unless they say so. Against 9 binding energies of H, O and small molecules on Ru, Rh and Ir, derived from measurements, the mean absolute error was 0.33 eV (29% of the mean size) in rev-vdW-DF2, 0.49 (43%) in r²SCAN+rVV10, 0.33 (29%) in optB88-vdW and 0.29 (25%) in RPBE. In rev-vdW-DF2, all of them were too strong. RPBE's error is mostly that of NH₃ and two alkanes, which it binds too weakly or not at all. In rev-vdW-DF2, 7 differences between them of over 0.2 eV (0.61 on average) were 25% off, and 100% had the right sign. So rev-vdW-DF2 missed our pass mark (0.2 eV and 25%, with differences under 50% off and 85% right in sign). Trends between faces are barely tested. No measured case had a halogen, a precursor or a large ligand, or was on Mo or a compound. In all 26 whole reactions that were checked against tabulated enthalpies (of metal halides, carbonyls and RuO₄), all four methods put the way from the gaseous precursor to the film too far uphill, by a mean 1.6 to 1.9 eV a molecule (47% to 57% of the mean size). Their spread doesn't show this error, and how it's shared among the steps is unknown."], "members": [{"member": "NiAl(100)", "note": "Ni(iPr-amd)2* is taken as it lands from the gas, with no full bond from its Ni to the slab. A form with one may be much lower, and may be the one in which it lands on another face. ", "rev-vdW-DF2": -4.72, "r²SCAN+rVV10": -4.91, "optB88-vdW": -4.68, "RPBE": -2.97}, {"member": "NiAl(110)", "rev-vdW-DF2": -0.64, "r²SCAN+rVV10": -0.69, "optB88-vdW": -0.47, "RPBE": 0.1}, {"member": "Ni₂Al₃(10-11)", "rev-vdW-DF2": -0.07, "r²SCAN+rVV10": -0.11, "optB88-vdW": -0.14, "RPBE": -0.1}, {"member": "δ-Ni₂Si(100)", "note": "Ni(iPr-amd)2* is taken as it lands from the gas, with no full bond from its Ni to the slab. A form with one may be much lower, and may be the one in which it lands on another face.", "rev-vdW-DF2": -0.75, "r²SCAN+rVV10": -0.74, "optB88-vdW": -0.54, "RPBE": -0.34}], "agreement": {"margin": 0.05, "all methods but RPBE": {"on_each_member's_sign": {"agree": 4, "disagree": 0}, "on_each_pair's_order": {"agree": 5, "disagree": 0, "too_close_to_tell": 1}}, "all methods": {"on_each_member's_sign": {"agree": 3, "disagree": 1}, "on_each_pair's_order": {"agree": 4, "disagree": 1, "too_close_to_tell": 1}}, "r²SCAN+rVV10 against rev-vdW-DF2": {"on_each_member's_sign": {"agree": 4, "disagree": 0}, "on_each_pair's_order": {"agree": 5, "disagree": 0, "too_close_to_tell": 1}, "mean_difference": -0.0675, "mean_absolute_difference_as_percent_of_the_mean_size": 4.7, "mean_absolute_difference_in_changes_between_members_as_percent_of_their_mean_size": 4.3}, "optB88-vdW against rev-vdW-DF2": {"on_each_member's_sign": {"agree": 4, "disagree": 0}, "on_each_pair's_order": {"agree": 6, "disagree": 0}, "mean_difference": 0.0875, "mean_absolute_difference_as_percent_of_the_mean_size": 7.9, "mean_absolute_difference_in_changes_between_members_as_percent_of_their_mean_size": 6.9}, "RPBE against rev-vdW-DF2": {"on_each_member's_sign": {"agree": 3, "disagree": 1}, "on_each_pair's_order": {"agree": 5, "disagree": 1}, "mean_difference": 0.717, "mean_absolute_difference_as_percent_of_the_mean_size": 47.4, "mean_absolute_difference_in_changes_between_members_as_percent_of_their_mean_size": 40.3}}}, {"quantity": "the barrier, as the rise from the reactants to the highest of them, the top and the products, in eV", "methods_and_checks": ["Plane-wave PAW DFT. rev-vdW-DF2 made the structures and vibrations, from starts that learned potentials proposed, and r²SCAN+rVV10, optB88-vdW and RPBE are single points on those structures. optB88-vdW is close kin to rev-vdW-DF2, so their agreement shows little, and RPBE has no dispersion, so it binds large fragments too weakly. A star marks what is adsorbed. Each fragment is alone in its cell on a clean face, where a film that grows is crowded and rough. Energies are electronic, with no zero-point energy unless they say so. Against 15 barriers of small molecules on Ru, Rh, Ir and NiAl, derived from measurements (three are those of functionals that match molecular beams, one of them RPBE), the mean absolute error was 0.41 eV (46% of the mean size) in rev-vdW-DF2, 0.50 (55%) in r²SCAN+rVV10, 0.35 (39%) in optB88-vdW and 0.16 (18%) in RPBE. On average rev-vdW-DF2 put the 7 from the gas 0.56 eV (77%) too low, the 5 splittings on the surface 0.29 eV (31%) too low and the 3 recombinations 0.28 eV (22%) too high. In rev-vdW-DF2, 29 differences between them of over 0.2 eV (0.87 on average) were 58% off, and 86% had the right sign. So rev-vdW-DF2 missed our pass mark (0.2 eV and 25%, with differences under 50% off and 85% right in sign). RPBE met it. Trends between faces are barely tested. No measured case had a halogen, a precursor or a large ligand, or was on Mo or a silicide. In all 26 whole reactions that were checked against tabulated enthalpies (of metal halides, carbonyls and RuO₄), all four methods put the way from the gaseous precursor to the film too far uphill, by a mean 1.6 to 1.9 eV a molecule (47% to 57% of the mean size). Their spread doesn't show this error, and how it's shared among the steps is unknown."], "members": [{"member": "NiAl(100)", "note": "Ni(iPr-amd)2* is taken as it lands from the gas, with no full bond from its Ni to the slab. A form with one may be much lower, and may be the one in which it lands on another face. ", "rev-vdW-DF2": 0.0, "r²SCAN+rVV10": 0.0, "optB88-vdW": 0.0, "RPBE": 0.0}, {"member": "NiAl(110)", "rev-vdW-DF2": 1.16, "r²SCAN+rVV10": 1.13, "optB88-vdW": 1.22, "RPBE": 1.23}, {"member": "Ni₂Al₃(10-11)", "rev-vdW-DF2": 1.53, "r²SCAN+rVV10": 1.63, "optB88-vdW": 1.53, "RPBE": 1.53}, {"member": "δ-Ni₂Si(100)", "note": "Ni(iPr-amd)2* is taken as it lands from the gas, with no full bond from its Ni to the slab. A form with one may be much lower, and may be the one in which it lands on another face. ", "rev-vdW-DF2": 0.9, "r²SCAN+rVV10": 0.92, "optB88-vdW": 0.97, "RPBE": 1.11}], "agreement": {"margin": 0.05, "all methods but RPBE": {"on_each_member's_sign": {"agree": 3, "disagree": 0, "too_close_to_tell": 1}, "on_each_pair's_order": {"agree": 6, "disagree": 0}}, "all methods": {"on_each_member's_sign": {"agree": 3, "disagree": 0, "too_close_to_tell": 1}, "on_each_pair's_order": {"agree": 6, "disagree": 0}}, "r²SCAN+rVV10 against rev-vdW-DF2": {"on_each_member's_sign": {"agree": 3, "disagree": 0, "too_close_to_tell": 1}, "on_each_pair's_order": {"agree": 6, "disagree": 0}, "mean_difference": 0.0225, "mean_absolute_difference_as_percent_of_the_mean_size": 4.2, "mean_absolute_difference_in_changes_between_members_as_percent_of_their_mean_size": 8.5}, "optB88-vdW against rev-vdW-DF2": {"on_each_member's_sign": {"agree": 3, "disagree": 0, "too_close_to_tell": 1}, "on_each_pair's_order": {"agree": 6, "disagree": 0}, "mean_difference": 0.0325, "mean_absolute_difference_as_percent_of_the_mean_size": 3.6, "mean_absolute_difference_in_changes_between_members_as_percent_of_their_mean_size": 5.6}, "RPBE against rev-vdW-DF2": {"on_each_member's_sign": {"agree": 3, "disagree": 0, "too_close_to_tell": 1}, "on_each_pair's_order": {"agree": 6, "disagree": 0}, "mean_difference": 0.07, "mean_absolute_difference_as_percent_of_the_mean_size": 7.8, "mean_absolute_difference_in_changes_between_members_as_percent_of_their_mean_size": 14.4}}}]}